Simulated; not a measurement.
{"formula": "Ca3Mg2Cu7", "space_group": "R-3m", "property": "optical response and colour of a metal", "method": {"name": "r²SCAN", "program": "dft", "known_error": "In our tests on 21 metals, its reflectance near 633 nm missed the measured one by 4 percentage points in the median, but by 19 to 28 in copper, TiN and AuAl₂, and in an earlier test by 38 in VN."}, "notes": ["The spectrum is that of independent particles, without local fields or spin–orbit coupling. The free electrons' damping isn't calculated, but taken as 0.1 eV. The transitions between bands are smeared by 0.1 eV, and their lifetimes, which would smooth peaks and dips, are left out.", "A reflectance is a flat surface's at normal incidence, and the colour is that of its mirror reflection in daylight. They and ε are means over polarisations. The film is free-standing and has that mean ε, and the sunlight is AM1.5G. The sphere is far smaller than the wavelength, and a value for a range is a mean over photon energy.", "r²SCAN puts the filled d bands of Cu too high, so any transitions from them begin too low, in a true metal by some tenths of an eV.", "The lowest plasmon is taken as the first energy at which ε₁ rises through zero with an ε₂ under 2, or under 5 if that zero is sharp. The strongest peak of energy loss can lie far higher. Over 8 eV ε₁ often grazes zero, so the plasmon can be many eV wide, and another zero could have counted. Its energy hasn't been tested against measurement."], "structure": {"cell": {"a": 5.372, "c": 25.284}, "sites": [["Ca", "3a", 0, 0, 0], ["Ca", "6c", 0, 0, 0.1403], ["Mg", "6c", 0, 0, 0.3315], ["Cu", "3b", 0, 0, 0.5], ["Cu", "18h", 0.1635, 0.8365, 0.4193]], "relaxed_in": "r²SCAN", "starting_structure": "a calculated one from the Alexandria database"}, "values": {"unscreened_plasma_energy_of_free_electrons_eV": 5.08, "least_unscreened_plasma_energy_over_polarisations_eV": 4.56, "polarisation_of_plasmon_and_onset": "along c", "lowest_plasmon_eV": 9.97, "interband_onset_eV": null, "reflectance_percent": {"450 nm": 55, "550 nm": 69, "633 nm": 77, "650 nm": 78}, "permittivity_at_633_nm": {"ε1": -12, "ε2": 6.7}, "interband_ε2": {"0.5 eV": 153, "0.75 eV": 60, "1 eV": 26, "1.25 eV": 13, "1.5 eV": 7.4, "2 eV": 6.2, "3 eV": 5.5, "5 eV": 4.4}, "plasmonic_quality_−ε1/ε2_at_633_nm": 1.7, "colour_CIELAB": {"L*": 87, "a*": 3, "b*": 12, "C*": 12}, "sunlight_absorbed_by_an_opaque_piece_percent": 22, "daylight_through_a_10_nm_film_percent": 48, "width_of_hyperbolic_range_eV": 0.0, "absorption_of_a_small_sphere_in_water_um2_per_um3": {"400 to 700 nm": 34, "700 to 1350 nm": 2.2}, "mean_interband_ε2_from_800_to_2500_nm": 41}, "ground_state": {"method": "r²SCAN", "program": "dft", "energy_above_hull_meV_per_atom": 57, "magnetic_order": "none"}, "notes_on_the_results": {"notes": ["The free electrons' plasma energy is 5.08 eV (4.6 across c and 6.0 along c). The plasmon is given for light polarised along c, where the crystal conducts best. With the transitions between bands, the lowest plasmon lies at 9.97 eV, where that polarisation's ε₁ rises through zero and ε₂, with the free electrons' part, is 1.0.", "For light polarised along c, the ε₂ of the transitions between bands is already over 1 at 0.3 eV, the lowest energy that is looked at, so no onset is given. A clear window, in which it stays under 1 just above the plasmon, is looked for only where the plasmon lies under 5 eV.", "At 633 nm, depending on the polarisation, it reflects 75% across c and 81% along c, a contrast of 7 points by the unrounded values.", "Between 0.5 and 5 eV, a small sphere of it in water absorbs with its most prominent peak at 3.52 eV, where its cross-section for each volume is 81 μm² per μm³ and ε is −2.5 + 4.3i for the polarisation that absorbs most. By 5 eV that cross-section has risen further, to 106. The sphere's plasmon needs ε₁ near −3.5 and a small ε₂."]}, "run_times": {"this_property": ["r²SCAN single point with independent-particle optics (12 atoms, 320 k-points, 171 bands, k·p interpolation between the k-points): 87 s on 4 vCPUs (AMD EPYC)."]}}